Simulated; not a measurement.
{"series": "The resistance of grain boundaries in Pt (fcc): the misorientation of the (310) twin, on other planes through [001]", "what_changes": "the plane's inclination to (310). A member keeps its usual name, which may be another description of the same boundary.", "about": "These values are gathered from the members' own records, and the series may have further members that aren't given here. A pair of members is compared in the methods that have both. The methods disagree on it if two put it in opposite orders, each by more than any stated margin, and it's otherwise too close to tell if one is within that margin. Signs are counted likewise. A percentage is null where the mean size is within the margin. Agreement between methods doesn't show that they're right.", "quantities": [{"quantity": "the specific resistance at 300 K, in fΩ m²", "methods_and_checks": ["The resistance leaves out the perfect crystals' ballistic one. This method missed its lab check. As a share of what measured polycrystals show for each boundary crossed, which is itself uncertain by up to twofold, the median resistance of clean coincidence boundaries was about 90% in Al, 20% in Cu and 20% in Ni. Against less certain measurements it was about 50% in Au and 80% in Mo. Aluminium's coherent twin resisted 9 times as much as in its one measurement, in each of two programs. Earlier studies by this method missed too, as real boundaries in bulk metals resisted more than the calculated ones."], "members": [{"member": "Σ5 (310)[001] symmetric tilt boundary, at 0°"}, {"member": "Σ5 (210)[001] symmetric tilt boundary, at 45.0°"}]}]}